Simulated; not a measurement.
{"formula": "Pb3Ti2O7", "space_group": "I4/mmm", "property": "band gap", "method": {"name": "HSE06, without phonons or spin–orbit coupling, but for the values that name the coupling", "program": "dft", "known_error": "In our tests on 25 oxides of early transition metals to which it gave 2 to 4 eV, HSE06 missed the measured gap, mostly an edge of absorption, by 0.4 eV on average, and was usually too wide."}, "notes": ["HSE06's band edges were sought on its k-mesh, at points where the ground state's bands lie at or near their edges, and where its own levels pointed to a narrower gap. So a place that symmetry doesn't fix is usually taken from those bands, and is only rough.", "The change that spin–orbit coupling makes to the gap is from HSE06 made self-consistent with it.", "Coordinates of k are in the reciprocal axes of the conventional cell."], "structure": {"cell": {"a": 3.923, "c": 20.747}, "sites": [["Pb", "2a", 0, 0, 0], ["Pb", "4e", 0, 0, 0.1857], ["Ti", "4e", 0, 0, 0.4034], ["O", "2b", 0, 0, 0.5], ["O", "4e", 0, 0, 0.3096], ["O", "8g", 0, 0.5, 0.0958]], "relaxed_in": "r²SCAN", "starting_structure": "a calculated one from the Alexandria database"}, "values": {"band_gap_eV": 2.65, "gap_type": "indirect", "valence_top_at": "zone-boundary point k = (0.5, 0, 0.5)", "conduction_bottom_at": "zone-boundary point k = (0, 0, 1)", "least_direct_gap_eV": 3.1, "least_direct_gap_at": "near k = (0, 0, 0.28)", "band_gap_with_spin_orbit_eV": 2.62, "least_direct_gap_with_spin_orbit_eV": 2.81}, "ground_state": {"method": "r²SCAN", "program": "dft", "energy_above_hull_meV_per_atom": 67, "band_gap_eV": 1.82, "band_gap_with_spin_orbit_eV": 1.8, "magnetic_order": "none"}, "run_times": {"this_property": ["HSE06 single point with band energies, 2 runs (12 atoms): 12 s (64 k-points, bands at 4 k-points) and 12 s (25 k-points, bands at 3 k-points) on 16 vCPUs.", "HSE06+SOC single point with band energies (12 atoms, 25 k-points, bands at 3 k-points): 71 s on 16 vCPUs (AMD EPYC).", "Together these used 25 vCPU-minutes."]}}